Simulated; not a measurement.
{"formula": "MnGe2O6", "space_group": "C2/c", "property": "magnetic ground state among collinear orders", "method": {"name": "r²SCAN+U (U = 1.7 eV on Mn)", "program": "dft", "known_error": "On oxides and halides with a U in our tests, it told rightly whether a magnet has a net moment or is an antiferromagnet in 158 of 184, missed measured ordered moments by 0.3 μB on average, and gave an order to 10 of 11 that really have none. Its competing phases and elements may have used any of our builds. Put on one zero, their energies agreed within 0.13 meV per atom in nine of ten, but about one magnetic run in fifty ended in another state."}, "notes": ["The moments are spins alone, and a site's is that within a sphere whose radius is about 0.4 of its atom's shortest bond.", "A label such as O3 counts that element's sites, in the structure's order.", "In our tests on oxides, the gap in r²SCAN with a U missed measured ones by 0.5 eV on average, and was about as often too wide as too narrow."], "caution": "Some of these results are doubtful; see the notes after them.", "structure": {"cell": {"a": 9.773, "b": 8.612, "c": 5.468, "beta": 110.9}, "sites": [["Mn", "4e", 0, 0.0864, 0.25], ["Ge", "8f", 0.2022, 0.4066, 0.2599], ["O", "8f", 0.1022, 0.0793, 0.6276], ["O", "8f", 0.1331, 0.4743, 0.9418], ["O", "8f", 0.1465, 0.2139, 0.2416]], "relaxed_in": "r²SCAN+U (U = 1.7 eV on Mn)", "starting_structure": "a calculated one from the Alexandria database"}, "values": {"magnetic_order": "antiferromagnetic", "kind_of_order_is_decided_in_this_method": true, "net_moment_μB_per_formula_unit": 0.0, "site_moments_μB": {"Mn": [2.52, -2.52], "O3": [0.04, -0.04]}, "list_of_orders": [{"order": "the ground state's order (spins opposed in all of the Mn–Mn pairs at 3.11 Å, none at 5.46 Å and all at 6.51 Å)", "energy_meV_per_magnetic_atom": -3.2}, {"order": "spins opposed in half of the Mn–Mn pairs at 3.11 Å, half at 5.46 Å and half at 6.51 Å", "energy_meV_per_magnetic_atom": -2.0}, {"order": "spins opposed in all of the Mn–Mn pairs at 3.11 Å, 1/4 at 5.46 Å and half at 6.51 Å", "energy_meV_per_magnetic_atom": -1.5}, {"order": "spins opposed in all of the Mn–Mn pairs at 3.11 Å, half at 5.46 Å and none at 6.51 Å", "energy_meV_per_magnetic_atom": -1.3}, {"order": "parallel spins", "energy_meV_per_magnetic_atom": 0}]}, "ground_state": {"method": "r²SCAN+U", "program": "dft", "energy_above_hull_meV_per_atom": 122}, "notes_on_the_results": {"notes": ["By their coarse meshes of k-points, the list's energies can be several meV off.", "Another structure of this formula, one from Alexandria in space group P4_2/mnm, lies 122 meV per atom below the crystal.", "Spins are opposed in all of the Mn–Mn pairs at 3.11 Å. The spins form alternating (1 0 −1) layers, 2.7 Å apart.", "This is the lowest state found from 11 collinear starts. The list's distances and energies, per Mn, are from rougher runs with fewer k-points, on the structure relaxed from parallel spins. With the two compared states relaxed and with the full k-points, this state lies 4.0 meV per Mn below parallel spins. In rougher runs, whose k-points may differ, another magnetic order lies only 1.2 meV per Mn above the one that is given, and has a gap in r²SCAN+U that is about 0.3 eV narrower. The list leaves out further states, from −0.8 up."]}}